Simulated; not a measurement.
{"formula": "NdGaO3", "space_group": "Pnma", "property": "the electronic and static permittivities, Born charges and optical vibrations at Γ", "method": {"name": "the dielectric response, starting from the crystal as relaxed in PBE0", "program": "our DFT code", "run_in": "PBE0", "by_quantity": ["birefringence: PBE0, of the electrons alone, at long wavelengths; in size", "refractive index: PBE0, of the electrons alone, at long wavelengths"], "in_general": "Perturbation theory gives the electronic permittivity and, except in most magnets, the Born charges. Where it can't take the ground state's functional, another stands in. Harmonic vibrations give the ions' part. Against measurements, r²SCAN's electronic permittivity was typically 5% off (HSE06's 2%), at worst 31% high or 66% low, and the top frequency 3%. Across 120 crystals, r²SCAN's static permittivity was typically 4% off below 20, and 21% above. Our DFT code gives the electrons' response and force constants. A repeat uses VASP. Our own scripts take slopes where runs give only forces or Berry phases, impose symmetry and sum rules, find the modes, and apply Gonze and Lee's formulas.", "caveats": ["Our DFT code calculated the response to a field and the vibrations at Γ by perturbation theory in PBE0, for the relaxed crystal. The force constants come from a coarser k-mesh than usual, and are corrected by the change that r²SCAN shows between the two. The field's k-mesh was a little too coarse. So the response is corrected by two thirds of the change that r²SCAN shows from that mesh to a converged one, since HSE06's electronic permittivity changed by about that share in our tests.", "Our PAW files hold the 4f electrons of Nd in the core, as those of a trivalent ion, so its 4f moments and levels are left out unless a method treats that shell by name."]}, "structure": {"cell": {"a": 5.531, "b": 7.711, "c": 5.417}, "sites": [["Nd", "4c", 0.0482, 0.25, 0.4883], ["Ga", "4a", 0, 0, 0], ["O", "4c", 0.4802, 0.25, 0.5819], ["O", "8d", 0.2095, 0.5439, 0.7103]], "relaxed_in": "PBE0", "starting_structure": "a measured one from the Crystallography Open Database"}, "values": {"electronic_permittivity": 4.22, "static_permittivity": 20.0, "refractive_index": 2.053, "birefringence": 0.031, "lowest_optical_vibration_at_Γ_in_cm⁻¹": 95, "highest_vibration_at_Γ_without_the_longitudinal_shift_in_cm⁻¹": 700, "highest_vibration_at_Γ_with_the_longitudinal_shift_in_cm⁻¹": 700}, "notes_on_the_results": {"notes": ["Our DFT code calculated the response to a field and the vibrations at Γ by perturbation theory in PBE0, for the relaxed crystal. The force constants come from a coarser k-mesh than usual, and are corrected by the change that r²SCAN shows between the two. The field's k-mesh was a little too coarse. So the response is corrected by two thirds of the change that r²SCAN shows from that mesh to a converged one, since HSE06's electronic permittivity changed by about that share in our tests. Uncorrected, its mean is 4.20.", "Electronic permittivity ε∞, with the ions held: 4.22 along a, 4.15 along b and 4.28 along c, with a mean of 4.22. Well below the gap and above the vibrations, the mean gives a refractive index of 2.053, and the birefringence is 0.031.", "Born charges in e, as means over directions: Nd +4.02, Ga +3.36, O1 −2.46 (principal values −2.68, −2.65 and −2.06), O2 −2.46 (principal values −2.76, −2.38 and −2.23).", "Static permittivity, with the ions free and the cell held: 19.9 along a, 19.6 along b and 20.6 along c, with a mean of 20.0. Of the 15.8 that the ions add to the mean, 2.22 comes from the vibration at 293 cm⁻¹ (kinetic energy 54% Ga and 39% O), 1.74 from that at 282 cm⁻¹ (59% O and 36% Ga) and 1.66 from that at 270 cm⁻¹ (64% Ga and 36% O). The lowest vibration that adds 0.1 or more is at 119 cm⁻¹ (76% Nd and 21% Ga), and adds 0.14. The polar vibrations' mean frequency, weighted by what each adds and taken over inverse squares, is 238 cm⁻¹.", "Optical vibrations at Γ, without the longitudinal shift, run from 95 to 700 cm⁻¹, and number 57. The lowest one's kinetic energy is 88% Nd, and the highest one's 100% O. With the field that a long polar wave brings, the polar vibrations reach 652 cm⁻¹ at most, so the highest frequency is still the 700 of one that isn't polar."]}, "run_times": {"this_calculation": ["Our DFT code, PBE0 DFPT Γ-point phonons with their ground state (20 atoms, 3×3×3 k-mesh): 26 min on 16 vCPUs (Intel Xeon).", "Our DFT code, r²SCAN DFPT Γ-point phonons with their ground state, 2 runs (20 atoms): 88 s (3×3×3 k-mesh) and 5.9 min (36 k-points) on 16 vCPUs.", "Our DFT code, PBE0 single point (20 atoms, 18 k-points): 36 s on 16 vCPUs (Intel Xeon).", "Our DFT code, PBE0 DFPT permittivity and Born charges with their ground state (20 atoms, 18 k-points): 4.1 min on 16 vCPUs (Intel Xeon).", "Our DFT code, r²SCAN DFPT permittivity and Born charges with their ground state, 2 runs (20 atoms): 27 s (18 k-points) and 2.5 min (36 k-points, 144-point k-mesh for the field's response in a reduced basis) on 16 vCPUs.", "Together these used 11 vCPU-hours."]}}